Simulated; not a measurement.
{"formula": "Cs2Ag2Cl5", "space_group": "P4/mmm", "property": "optical response and colour of a metal", "method": {"name": "r²SCAN+rVV10", "program": "dft", "known_error": "In our tests on 21 metals, its reflectance near 633 nm missed the measured one by 4 percentage points in the median, but by 19 to 28 in copper, TiN and AuAl₂, and in an earlier test by 38 in VN."}, "notes": ["The spectrum is that of independent particles, without local fields or spin–orbit coupling. The free electrons' damping isn't calculated, but taken as 0.1 eV. The transitions between bands are smeared by 0.1 eV, and their lifetimes, which would smooth peaks and dips, are left out.", "A reflectance is a flat surface's at normal incidence, and the colour is that of its mirror reflection in daylight. They and ε are means over polarisations. The film is free-standing and has that mean ε, and the sunlight is AM1.5G. The sphere is far smaller than the wavelength, and a value for a range is a mean over photon energy. The dip is the lowest clear local minimum from 390 to 750 nm, and its place is only rough.", "r²SCAN+rVV10 puts the filled d bands of Ag too high, so any transitions from them begin too low, in a true metal by some tenths of an eV.", "The lowest plasmon is taken as the first energy at which ε₁ rises through zero with an ε₂ under 2, or under 5 if that zero is sharp. The strongest peak of energy loss can lie far higher."], "caution": "The crystal's structure or ground state is in some doubt; see the notes after the results.", "values": {"unscreened_plasma_energy_of_free_electrons_eV": 2.31, "least_unscreened_plasma_energy_over_polarisations_eV": 0.12, "polarisation_of_plasmon_and_onset": "across c", "lowest_plasmon_eV": 1.5, "interband_onset_eV": 0.38, "width_of_clear_window_above_plasmon_eV": 0.18, "reflectance_percent": {"450 nm": 4, "550 nm": 5, "633 nm": 9, "650 nm": 9}, "permittivity_at_633_nm": {"ε1": 1.5, "ε2": 1.0}, "dip_in_reflectance": {"wavelength_nm": 480, "reflectance_percent": 4}, "interband_ε2": {"0.5 eV": 4.0, "0.75 eV": 2.7, "1 eV": 0.45, "1.25 eV": 0.25, "1.5 eV": 0.47, "2 eV": 0.86, "3 eV": 0.03, "5 eV": 1.2}, "colour_CIELAB": {"L*": 29, "a*": 9, "b*": 8, "C*": 12}, "sunlight_absorbed_by_an_opaque_piece_percent": 76, "daylight_through_a_10_nm_film_percent": 93, "width_of_hyperbolic_range_eV": 1.09, "absorption_of_a_small_sphere_in_water_um2_per_um3": {"400 to 700 nm": 5.0, "700 to 1350 nm": 21}, "mean_interband_ε2_from_800_to_2500_nm": 1.7}, "structure": {"cell": {"a": 5.042, "c": 10.506}, "sites": [["Cs", "1a", 0, 0, 0], ["Cs", "1b", 0, 0, 0.5], ["Ag", "2h", 0.5, 0.5, 0.2525], ["Cl", "1c", 0.5, 0.5, 0], ["Cl", "4i", 0, 0.5, 0.2756]], "relaxed_in": "r²SCAN+rVV10", "starting_structure": "a calculated one from the Alexandria database"}, "ground_state": {"method": "r²SCAN+rVV10", "program": "dft", "energy_above_hull_meV_per_atom": 22, "magnetic_order": "none"}, "notes_on_the_results": {"notes": ["The free electrons' plasma energy is 2.31 eV (2.8 across c and 0.1 along c). The plasmon is given for light polarised across c, where the crystal conducts best. With the transitions between bands, the lowest plasmon lies at 1.50 eV, where that polarisation's ε₁ rises through zero and ε₂, with the free electrons' part, is 0.86. By axis, the lowest plasmons are: 1.50 eV across c and none under 8 eV along c.", "Up to 8 eV, the mean ε₂ of the transitions between bands has local peaks of 6.3 at 0.6 eV, 1.1 at 1.9 eV and 1.4 at 4.7 eV. For light polarised across c, the ε₂ of the transitions between bands first reaches 1 at 0.38 eV. It stays under 1 from the plasmon up to 1.68 eV, which is a clear window of 0.18 eV.", "Between 0.5 and 5 eV, a small sphere of it in water absorbs with its most prominent peak at 1.15 eV, where its cross-section for each volume is 99 μm² per μm³ and ε is −3.5 + 0.83i for the polarisation that absorbs most. The sphere's plasmon needs ε₁ near −3.5 and a small ε₂.", "From 0.3 eV, the lowest energy that is looked at, to 1.39 eV the crystal is hyperbolic: ε₁ is negative for one polarisation and positive for another, and in both larger in size than ε₂. The loss matters least at 1.08 eV, where ε is −4.6 + 1.0i across c and 3.3 + 0.03i along c. Its upper end is set by the negative ε₁, and just beyond it ε is −0.68 + 0.72i across c.", "The remaining notes are on the crystal's structure and ground state.", "By the formula's charges, there are holes on its Ag or its anions, which r²SCAN+rVV10 may spread too far. So the real crystal may have moments or a gap, as most other salts with such holes do in our calculations."]}, "run_times": {"this_property": ["r²SCAN+rVV10 single point with independent-particle optics (9 atoms, 216 k-points, 119 bands, k·p interpolation between the k-points): 55 s on 4 vCPUs (Intel Xeon)."]}}